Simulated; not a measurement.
{"formula": "InGeTaO6", "space_group": "P-31c", "property": "relaxed structure and formation energy", "method": {"name": "r²SCAN", "program": "dft", "known_error": "On oxides and halides in our tests, it missed measured formation enthalpies by 0.07 eV per atom and volumes by 1% on average. Its competing phases and elements may have used any of our builds. Put on one zero, their energies agreed within 0.13 meV per atom in nine of ten, but about one magnetic run in fifty ended in another state."}, "notes": ["A learned potential took the relaxation's first steps, and DFT finished it. No distortion of lower symmetry was looked for, except any that an order of spins or orbitals brings, so the crystal may be unstable against one.", "The values with spin–orbit coupling rest on a further run, with no atom moved. All the others leave it out.", "The hull is built from a list of measured and predicted phases of these elements, in the same method. Most of those were relaxed by a learned potential and then loosely by DFT, which in a few left the potential's cell as it was.", "In our tests the cohesive energies of 22 transition metals missed by 0.4 eV per atom on average, and a compound carries its elements' errors in proportion.", "Our list of phases has no other structure of this formula, so none was compared.", "In a wide-gap oxide of Ti, V, Nb, Ta, Mo or W, the gap in r²SCAN is typically 0 to 15% below the measured edge of absorption, by our tests."], "values": {"formation_energy_eV_per_atom": -2.285, "energy_above_hull_meV_per_atom": 75, "cohesive_energy_eV_per_atom": 5.76, "band_gap_eV": 3.68, "gap_is_direct": false, "least_direct_gap_eV": 3.73, "density_g_per_cm3": 7.55, "volume_Å3_per_atom": 11.36, "magnetic_order": "none", "formation_energy_with_spin_orbit_eV_per_atom": -2.283, "band_gap_with_spin_orbit_eV": 3.69, "least_direct_gap_with_spin_orbit_eV": 3.74, "dimensions_of_bonding": 3, "is_polar": false, "nearest_neighbours_Å": {"Ge–O": 1.9, "Ta–O": 1.98, "In–O": 2.2}, "neighbours": {"In": "6 O at 2.20 Å [InO₆ octahedron]", "Ge": "6 O at 1.90 Å [GeO₆ octahedron, angles 84 to 93°]", "Ta": "6 O at 1.98 Å [TaO₆ octahedron, angles 80 to 95°]", "O": "1 Ge at 1.90 Å, 1 Ta at 1.98 Å and 1 In at 2.20 Å"}, "shortest_distances_of_other_pairs_Å": {"Ge–Ta": 2.93, "In–Ge": 3.72, "In–Ta": 3.72}, "lowest_mixture_of_other_formulas": [{"formula": "InTaO4", "space_group": "P2/c", "share_of_atoms": 0.667, "formation_energy_eV_per_atom": -2.632, "structure_is_from": "the Materials Project"}, {"formula": "GeO2", "space_group": "P4_2/mnm", "share_of_atoms": 0.333, "formation_energy_eV_per_atom": -1.818, "structure_is_from": "the Materials Project"}], "energy_above_that_mixture_meV_per_atom": 75}, "structure": {"cell": {"a": 5.074, "c": 9.168}, "sites": [["In", "2b", 0, 0, 0], ["Ge", "2c", "1/3", "2/3", 0.25], ["Ta", "2d", "2/3", "1/3", 0.25], ["O", "12i", 0.0131, 0.3636, 0.1361]], "relaxed_in": "r²SCAN", "before_relaxation": {"source": "a calculated one from the Alexandria database", "space_group": "P-31c", "cell": {"a": 5.138, "c": 9.295}, "sites": [["In", "2b", 0, 0, 0], ["Ge", "2c", "1/3", "2/3", 0.25], ["Ta", "2d", "2/3", "1/3", 0.25], ["O", "12i", 0.0114, 0.3632, 0.1363]]}}, "notes_on_the_results": {"notes": ["Through its 6 O, In shares corners with 6 Ge and 6 Ta. Through its 6 O, Ge shares edges with 3 Ta, and corners with 6 In. Through its 6 O, Ta shares edges with 3 Ge, and corners with 6 In.", "The formation energy is relative to tetragonal In, diamond Ge, bcc Ta and O₂ molecules.", "No moments survive from a start with parallel spins.", "The band gap is indirect, from a point near k = (0.21, 0.04, 0) to Γ. The least direct gap lies at Γ. Here k is in the reciprocal axes of the conventional cell."]}, "run_times": {"relaxation_and_ground_state": ["The learned potential PET-MAD, first guess at the structure, which DFT may not use (18 atoms): 13 s on 4 vCPUs (AMD EPYC).", "r²SCAN single point, 3 runs (18 atoms): from 7 s (48 k-points) to 17 s (256 k-points) on 4 vCPUs (AMD EPYC), summing to 35 s.", "r²SCAN relaxation (18 atoms, 48 k-points, 6 steps): 12 s on 4 vCPUs (AMD EPYC).", "r²SCAN single point with band energies, 2 runs (18 atoms, 48 k-points): 10 s (bands at 27 k-points) and 17 s (bands at 51 k-points) on 4 vCPUs (AMD EPYC).", "r²SCAN+SOC single point with band energies (18 atoms, 48 k-points, bands at 11 k-points): 8 s on 16 vCPUs (AMD EPYC).", "Together these used 7.9 vCPU-minutes."]}}